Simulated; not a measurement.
{"formula": "Ca4Te2SeS", "space_group": "P2/m", "property": "spin–orbit splittings at the band edges", "method": {"name": "r²SCAN with spin–orbit coupling", "program": "dft", "known_error": "In our tests on 11 semiconductors with no atom heavier than tellurium, r²SCAN's split-off energies were typically 5% under the measured ones (in Carrier and Wei, arXiv:cond-mat/0403409), while its gaps are usually too narrow, and its spin splittings have had only one test against measurement (Sakano et al., arXiv:1205.3005)."}, "notes": ["The bands, and so the gap, were made self-consistent with spin–orbit coupling, with no atom moved.", "The crystal has an inversion, which with time reversal keeps every level twofold, so no band's spins are split.", "Coordinates of k are in the reciprocal axes of the conventional cell.", "The remaining notes are on the crystal's structure and ground state.", "The gap in r²SCAN+rVV10 is typically 20 to 30% too narrow, by our tests.", "With spin–orbit coupling a gap in r²SCAN+rVV10 is usually too narrow, so it needn't be nearer the real one than the gap without."], "caution": "Some of these results are doubtful; see the notes after them.", "values": {"r²SCAN_gap_without_the_coupling_eV": 1.8, "r²SCAN_gap_with_the_coupling_eV": 1.56, "valence_top_at": "Γ", "conduction_bottom_at": "zone-boundary point k = (0.5, 0.5, −0.5)", "valence_spin_splitting_meV": 0, "valence_spin_splitting_coefficient_α_eV_Å": 0, "conduction_spin_splitting_meV": 0, "conduction_spin_splitting_coefficient_α_eV_Å": 0}, "structure": {"cell": {"a": 7.418, "b": 4.283, "c": 7.459, "beta": 109.35}, "sites": [["Ca", "2m", 0.2477, 0, 0.7303], ["Ca", "2n", 0.2614, 0.5, 0.272], ["Te", "1a", 0, 0, 0], ["Te", "1e", 0.5, 0.5, 0], ["Se", "1f", 0, 0.5, 0.5], ["S", "1g", 0.5, 0, 0.5]], "relaxed_in": "r²SCAN+rVV10", "starting_structure": "a calculated one from the Alexandria database"}, "ground_state": {"method": "r²SCAN+rVV10", "program": "dft", "energy_above_hull_meV_per_atom": 40, "magnetic_order": "none"}, "notes_on_the_results": {"notes": ["Without the coupling, the valence edge at Γ has three levels within 464 meV. With it, the second pair of levels there lies 296 meV lower than the first, and the third 930 meV lower. The closest fit to one threefold level has a split-off energy of 672 meV. That doesn't count as a value, since levels so far apart may be unrelated, and fit by chance.", "Without the coupling, the conduction edge isn't a threefold level that lies clear of the other bands, so it gets no split-off energy."]}, "run_times": {"this_property": ["r²SCAN single point, 2 runs (8 atoms): 10 s (48 k-points) and 22 s (168 k-points) on 4 vCPUs (AMD EPYC).", "r²SCAN single point with band energies, 2 runs (8 atoms, 48 k-points): 16 s (bands at 20 k-points) and 26 s (bands at 108 k-points) on 4 vCPUs (AMD EPYC).", "r²SCAN+SOC single point with band energies (8 atoms, 48 k-points, with a search for the band edges over many further k-points): 14 s on 16 vCPUs (AMD EPYC).", "Together these used 8.7 vCPU-minutes."]}}